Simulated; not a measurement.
{"formula": "AsS2", "space_group": "C2/m", "property": "Bader charges", "method": {"name": "r²SCAN+rVV10, with Bader's analysis of the density", "program": "our DFT code", "known_error": "In our tests on over 100 crystals, our DFT code's and VASP's mean charges of an element differed by 0.01 e in the median, and by about 0.3 e at most, in perchlorates, where our DFT code's match a calculation with all the electrons."}, "notes": ["Sites are numbered by element in the order of the structure's list, and are given only where an element's atoms differ by 0.05 e or more.", "A Bader charge is not an oxidation state: in a salt it's usually smaller, and in an alloy it also counts how the atoms share the space.", "Our own script averages the atoms' charges, and gives any maximum of the density on a bond between two like atoms of a non-metal or metalloid to those atoms.", "The remaining notes are on the crystal's structure and ground state.", "The gap in r²SCAN+rVV10 is typically 20 to 30% too narrow, by our tests."], "structure": {"cell": {"a": 14.67, "b": 3.686, "c": 11.421, "beta": 123.25}, "sites": [["As", "4i", 0.1286, 0, 0.4382], ["As", "4i", 0.1812, 0, 0.0598], ["S", "4i", 0.1718, 0, 0.8567], ["S", "4i", 0.2917, 0, 0.643], ["S", "4i", 0.4161, 0, 0.4415], ["S", "4i", 0.4691, 0, 0.0624]], "relaxed_in": "r²SCAN+rVV10", "starting_structure": "a guess, made by putting other elements into another crystal's structure, and relaxing or resizing it with learned potentials"}, "values": {"mean_charges_e": {"As": 0.9, "S": -0.45}, "charges_of_unlike_sites_e": {"S1": -0.59, "S2": -0.6, "S3": -0.29, "S4": -0.31}, "mean_basin_volumes_Å3": {"As": 18.1, "S": 23.2}}, "ground_state": {"method": "r²SCAN+rVV10", "program": "our DFT code", "energy_above_hull_meV_per_atom": 59, "magnetic_order": "none"}, "notes_on_the_results": {"notes": ["The remaining notes are on the crystal's structure and ground state.", "Another structure of this formula, one from OQMD in space group C2, lies 44 meV per atom below the crystal.", "Another structure of this formula, one from the Materials Project in space group P2_1, whose strongest bonds, judged by their lengths, form chains, lies 41 meV per atom below the crystal."]}, "run_times": {"this_property": ["Our DFT code, r²SCAN+rVV10 single point with Bader charges (12 atoms, 144 k-points): 9 s on 16 vCPUs (AMD EPYC)."]}}